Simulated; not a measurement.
{"material": "Ni(111) on O-ended PtCoO₂(0001) (delafossite structure)", "family": "metal films on metallic oxides", "design": {"metal": "Ni(111)", "substrate": "PtCoO2(0001):O"}, "interface": "Ni(111) on O-ended PtCoO₂(0001) (delafossite structure)", "metal_structure": "fcc", "model": "A clean film on a clean face, at 0 K. It is strained to a common cell with at least six of its atoms to a layer, and never to a smaller one or a multiple of that, even where the two lattices match, so it usually meets the face at many different sites. The work of adhesion is the work to part them, or twice the metal's surface energy if that is less. The contact angle follows from it by the Young–Dupré equation.", "method": "r²SCAN+rVV10 with PAW at 450 eV, in the DFT code. The learned potential PET-MAD searched for the face's reconstruction and the film's placing, and DFT relaxed the lowest that it found, with the ceramic's lower half held and the film's outer layers rigid. There is no dipole correction. Each material's crystal and surface energy, and an insulator's band edges, were calculated once beforehand, and aren't among this design's timed runs.", "check_against_measurements": {"summary": "No measurement of wetting was found for these crystals, so the values are unchecked. On insulating oxides and halides, the same method's changes were 0.73 J/m² off, against 0.84 for predicting none.", "properties": {}}, "warnings": ["This face's ending names its highest atoms, or an ionic crystal's highest cation, which needn't make up its whole outer plane.", "The pair was screened for reactions by a potential with no spin, which can miss this metal's."], "caution": "Some of these results are doubtful; see the notes after them.", "work_of_adhesion_J_per_m2": 3.3, "work_to_part_J_per_m2": 3.3, "work_to_part_before_sides_relax_J_per_m2": 3.74, "work_to_part_by_PET_MAD_J_per_m2": 2.42, "given_back_as_sides_relax_J_per_m2": {"film": 0.11, "ceramic": 0.33}, "contact_angle_degrees": 70, "metal_surface_energy_J_per_m2": 2.47, "ceramic_surface_energy_mean_of_both_faces_J_per_m2": 2.87, "first_layer_above_highest_ceramic_atom_angstrom": 1.84, "first_layer_to_nearest_ceramic_atom": {"Ni–Pt": {"least_angstrom": 5.88, "mean_angstrom": 5.92, "film_atoms": 9, "film_atoms_near_the_least": 9, "near_means_within_angstrom": 0.35}, "Ni–O": {"least_angstrom": 1.89, "mean_angstrom": 2.09, "film_atoms": 9, "film_atoms_near_the_least": 7, "near_means_within_angstrom": 0.35}, "Ni–Co": {"least_angstrom": 2.88, "mean_angstrom": 3.07, "film_atoms": 9, "film_atoms_near_the_least": 7, "near_means_within_angstrom": 0.35}}, "in_the_top_angstrom_of_a_cell_of_the_bare_face": "1 O and 1 Co", "area_angstrom2": 47.9, "film_principal_strains": [0.0115, 0.0115], "angle_as_laid_between_film_shortest_in_plane_bond_and_face_shortest_repeat_degrees": 19.1, "k_mesh": [4, 4, 1], "crystals": ["PtCoO₂ is indexed in R-3m, with a = 2.811 Å, c = 17.763 Å, as DFT relaxed it. It started from the Materials Project's entry mp-19210, which PET-MAD relaxed first."], "structure_relaxed_by_PET_MAD": {"cell_angstrom": [[-7.028, 2.435, 0.0], [1.406, -7.304, 0.0], [0.0, 0.0, 28.72]], "elements": ["Pt", "Pt", "Pt", "Pt", "Pt", "Pt", "Pt", "O", "O", "O", "O", "O", "O", "O", "Co", "Co", "Co", "Co", "Co", "Co", "Co", "O", "O", "O", "O", "O", "O", "O", "Pt", "Pt", "Pt", "Pt", "Pt", "Pt", "Pt", "O", "O", "O", "O", "O", "O", "O", "Co", "Co", "Co", "Co", "Co", "Co", "Co", "O", "O", "O", "O", "O", "O", "O", "Ni", "Ni", "Ni", "Ni", "Ni", "Ni", "Ni", "Ni", "Ni", "Ni", "Ni", "Ni", "Ni", "Ni", "Ni", "Ni", "Ni", "Ni", "Ni", "Ni", "Ni", "Ni", "Ni", "Ni", "Ni", "Ni", "Ni", "Ni", "Ni", "Ni", "Ni", "Ni", "Ni", "Ni", "Ni", "Ni"], "positions_angstrom": [[-1.404, -4.064, 5.5], [-2.809, -1.63, 5.5], [-4.215, 0.805, 5.5], [-5.621, -1.63, 5.5], [0.002, -1.63, 5.5], [0.002, -6.499, 5.5], [-4.215, -4.064, 5.5], [-1.405, -4.057, 7.541], [-2.811, -1.623, 7.541], [-4.216, 0.812, 7.541], [-5.622, -1.623, 7.541], [0.001, -1.623, 7.541], [0.001, -6.492, 7.541], [-4.216, -4.057, 7.541], [-2.811, -4.869, 8.509], [-4.216, -2.434, 8.509], [-5.622, 0.0, 8.509], [0.001, -4.869, 8.509], [-1.405, -2.434, 8.509], [-2.811, 0.0, 8.509], [-5.622, -4.869, 8.509], [-2.811, -3.246, 9.483], [-4.217, -0.812, 9.483], [-5.623, 1.623, 9.483], [-0.0, -3.246, 9.483], [-1.406, -0.812, 9.483], [-1.406, -5.681, 9.483], [-5.623, -3.246, 9.483], [-2.822, -3.241, 11.491], [-4.215, -0.811, 11.491], [-5.628, 1.622, 11.489], [0.001, -3.246, 11.483], [-1.414, -0.819, 11.491], [-1.415, -5.676, 11.483], [-5.631, -3.253, 11.483], [-2.827, -3.23, 13.495], [-4.209, -0.809, 13.495], [-5.63, 1.626, 13.484], [0.008, -3.242, 13.472], [-1.421, -0.822, 13.496], [-1.422, -5.666, 13.473], [-5.637, -3.258, 13.472], [-1.409, -4.043, 14.436], [-2.82, -1.62, 14.49], [-4.222, 0.822, 14.452], [-5.624, -1.632, 14.435], [-0.002, -1.627, 14.452], [-0.022, -6.49, 14.437], [-4.234, -4.057, 14.451], [-2.812, -4.815, 15.46], [-4.261, -2.477, 15.467], [-5.59, -0.031, 15.457], [-0.008, -4.864, 15.396], [-1.357, -2.439, 15.468], [-2.841, 0.057, 15.47], [-5.678, -4.884, 15.459], [-4.223, -5.655, 17.385], [-5.259, -0.666, 17.26], [-8.807, -4.143, 17.264], [-4.652, -3.079, 17.263], [-9.85, 0.836, 17.371], [-6.416, -4.832, 17.257], [-9.438, -1.739, 17.26], [-7.654, -0.016, 17.262], [-7.036, -2.417, 17.248], [-5.641, -5.972, 19.265], [-6.597, -1.06, 19.234], [-3.258, -6.729, 19.267], [-6.089, -3.481, 19.232], [-4.259, -1.819, 19.258], [-7.917, -5.122, 19.258], [-3.792, -4.284, 19.269], [-8.949, -0.302, 19.257], [-8.44, -2.708, 19.234], [-8.448, 1.101, 21.219], [-7.98, -1.334, 21.219], [-6.105, 0.289, 21.219], [-7.511, -3.768, 21.219], [-5.637, -2.145, 21.219], [-3.762, -0.522, 21.219], [-5.168, -4.58, 21.219], [-3.294, -2.957, 21.219], [-2.825, -5.392, 21.219], [-4.231, -5.662, 23.22], [-5.168, -0.793, 23.22], [-8.917, -4.039, 23.22], [-4.7, -3.228, 23.22], [-9.854, 0.83, 23.22], [-6.574, -4.851, 23.22], [-9.385, -1.604, 23.22], [-7.511, 0.019, 23.22], [-7.042, -2.416, 23.22]]}, "structure_relaxed_by_DFT": {"cell_angstrom": [[-7.028, 2.435, 0.0], [1.406, -7.304, 0.0], [0.0, 0.0, 28.72]], "elements": ["Pt", "Pt", "Pt", "Pt", "Pt", "Pt", "Pt", "O", "O", "O", "O", "O", "O", "O", "Co", "Co", "Co", "Co", "Co", "Co", "Co", "O", "O", "O", "O", "O", "O", "O", "Pt", "Pt", "Pt", "Pt", "Pt", "Pt", "Pt", "O", "O", "O", "O", "O", "O", "O", "Co", "Co", "Co", "Co", "Co", "Co", "Co", "O", "O", "O", "O", "O", "O", "O", "Ni", "Ni", "Ni", "Ni", "Ni", "Ni", "Ni", "Ni", "Ni", "Ni", "Ni", "Ni", "Ni", "Ni", "Ni", "Ni", "Ni", "Ni", "Ni", "Ni", "Ni", "Ni", "Ni", "Ni", "Ni", "Ni", "Ni", "Ni", "Ni", "Ni", "Ni", "Ni", "Ni", "Ni", "Ni", "Ni"], "positions_angstrom": [[-1.404, -4.064, 5.5], [-2.809, -1.63, 5.5], [-4.215, 0.805, 5.5], [-5.621, -1.63, 5.5], [0.002, -1.63, 5.5], [0.002, -6.499, 5.5], [-4.215, -4.064, 5.5], [-1.405, -4.057, 7.541], [-2.811, -1.623, 7.541], [-4.216, 0.812, 7.541], [-5.622, -1.623, 7.541], [0.001, -1.623, 7.541], [0.001, -6.492, 7.541], [-4.216, -4.057, 7.541], [-2.811, -4.869, 8.509], [-4.216, -2.434, 8.509], [-5.622, 0.0, 8.509], [0.001, -4.869, 8.509], [-1.405, -2.434, 8.509], [-2.811, 0.0, 8.509], [-5.622, -4.869, 8.509], [-2.811, -3.246, 9.483], [-4.217, -0.812, 9.483], [-5.623, 1.623, 9.483], [0.0, -3.246, 9.483], [-1.406, -0.812, 9.483], [-1.406, -5.681, 9.483], [-5.623, -3.246, 9.483], [-2.818, -3.238, 11.478], [-4.212, -0.81, 11.478], [-5.625, 1.624, 11.475], [0.002, -3.245, 11.472], [-1.412, -0.818, 11.478], [-1.411, -5.676, 11.472], [-5.628, -3.25, 11.472], [-2.824, -3.231, 13.482], [-4.208, -0.811, 13.482], [-5.628, 1.625, 13.474], [0.005, -3.242, 13.463], [-1.42, -0.823, 13.482], [-1.419, -5.672, 13.464], [-5.632, -3.256, 13.464], [-1.406, -4.05, 14.425], [-2.818, -1.622, 14.466], [-4.22, 0.817, 14.436], [-5.626, -1.629, 14.425], [-0.004, -1.627, 14.436], [-0.014, -6.49, 14.426], [-4.229, -4.055, 14.436], [-2.813, -4.825, 15.44], [-4.255, -2.469, 15.443], [-5.595, -0.024, 15.438], [-0.007, -4.867, 15.382], [-1.365, -2.441, 15.442], [-2.834, 0.046, 15.445], [-5.666, -4.886, 15.442], [-4.233, -5.666, 17.353], [-5.244, -0.685, 17.272], [-8.819, -4.148, 17.269], [-4.653, -3.096, 17.271], [-9.849, 0.828, 17.347], [-6.436, -4.844, 17.273], [-9.44, -1.737, 17.273], [-7.648, -0.023, 17.27], [-7.038, -2.423, 17.272], [-5.634, -5.962, 19.274], [-6.585, -1.059, 19.255], [-3.267, -6.726, 19.271], [-6.093, -3.487, 19.255], [-4.247, -1.836, 19.269], [-7.937, -5.123, 19.27], [-3.787, -4.296, 19.272], [-8.938, -0.286, 19.27], [-8.44, -2.698, 19.255], [-8.444, 1.102, 21.25], [-7.976, -1.333, 21.25], [-6.101, 0.29, 21.25], [-7.507, -3.768, 21.25], [-5.633, -2.145, 21.25], [-3.759, -0.522, 21.25], [-5.164, -4.58, 21.25], [-3.29, -2.956, 21.25], [-2.822, -5.391, 21.25], [-4.227, -5.662, 23.252], [-5.164, -0.792, 23.252], [-8.913, -4.038, 23.252], [-4.696, -3.227, 23.252], [-9.85, 0.831, 23.252], [-6.57, -4.85, 23.252], [-9.381, -1.604, 23.252], [-7.507, 0.019, 23.252], [-7.039, -2.415, 23.252]]}, "notes_on_the_results": {"known_limit": "There is no Hubbard U, and no spin unless the metal is a magnet, so the oxide's metal ions at the cut face may be poorly described. ", "warnings": ["Some of the ceramic's atoms have moments in the joined cell, so its bare slab was relaxed with spin too, from those moments. That lowered it by 0.44 J/m², with moments that ended at up to 0.49 μB. The work to part allows for this, though only roughly, since the two cells' moments needn't be arranged alike. The ceramic's surface energy doesn't."]}, "run_times": ["search of a film's placings with PET-MAD (92 atoms): 60 s on 16 vCPUs (Intel Xeon).", "r²SCAN+rVV10 relaxation of a slab, 6 runs (36 to 92 atoms): 43 to 703 s each on 16 vCPUs (AMD EPYC)."]}